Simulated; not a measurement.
{"material": "KTaO₃/KNbO₃ on KNbO₃(001)", "family": "junctions of perovskite oxides", "design": {"substrate": "KNbO3", "face": "001", "first": "KTaO3", "second": "KNbO3"}, "junction": "KTaO₃/KNbO₃ on KNbO₃(001)", "structure": "perovskite", "substrate": "KNbO₃", "face": "(001)", "method": {"program": "dft", "version": "0.2.0 for most permittivities and relaxations of superlattices", "settings": "PAW at 520 eV. Each layer is relaxed in r²SCAN as a strained bulk crystal. Its band edges are those of a dielectric-dependent hybrid, which is PBE0 with its share of exact exchange set once to the inverse of the layer's electronic permittivity in r²SCAN. r²SCAN adds the shifts from a finer k-mesh and from spin–orbit coupling. The potentials at the atoms of an r²SCAN superlattice line up the two layers, whose middles are held while the interfaces relax, and the barriers are the mean of its two interfaces'."}, "check_against_measurements": {"summary": "The barrier for holes was compared with five measured junctions (Schafranek et al., 2011; Treske et al., 2015; Baniecki et al., 2017; Kim et al., 2019; Hoffmann et al., 2026), which are too few for a verdict. Two of the five are photoemission values that their authors think 0.3 and 0.4 eV too small, and two more junctions were left out since laboratories disagree. Its mean error was 0.58 eV in a value, more than the measured values' mean size of 0.34 eV, and 0.43 eV in a change between two junctions, which beats predicting no change (0.73 eV) only through one of the five. Two barriers calculated as 1.1 eV were measured as 0.16 and 0.30 eV, and one calculated as −0.54 eV as 0.15 eV. HSE06, which hadn't been chosen beforehand, did better on the same five, with 0.37 eV in a value and 0.16 eV in a change. The barrier for electrons did worse than predicting no change, with a mean error of 1.2 eV on six junctions, whose values were derived from valence offsets and gaps, or from tunnelling fits that their authors call underestimates (Kim et al., 2017 and 2019; Cho et al., 2021). Alloys and the gaps are unchecked.", "properties": {"barrier for holes": {"bar": "missed, with too few cases, an error in a change of 0.43 eV, against a bar of 0.35 and 0.73 for predicting no change, and an error in a value of 0.58 eV, against a bar of 0.17", "least_change_taken_as_resolved": "0.75 eV"}}, "failed": {"barrier for electrons": "an error in a change of 0.83 eV, against a bar of 0.13 and 0.27 for predicting no change"}}, "warnings": "An alloy is one small ordered cell, the interfaces are undoped, and the atoms don't vibrate. Whether a layer could be grown, or would relax its strain, separate or take another structure, is untested. Each bulk layer keeps a centre of inversion, so a ferroelectric is calculated unpolarised. The superlattice's free planes can polarise. In five junctions with a titanate, barring their moves in the plane changed the r²SCAN line-up by up to 0.05 eV. Relaxed in the DFT code's r²SCAN, eleven alloys' lattice constants lay from 0.1% below to 0.8% above the interpolated ones, so an alloy's strains can be out by that much. Two B cations in equal amounts are in rock-salt order, whose gap may be far from a random alloy's. The layers share an AO plane at one interface and a BO₂ plane at the other, and the barriers are the mean of the two. Those planes leave no charge even where the cations' valences differ, so any electron gas is left out.", "definitions": "The barrier for electrons is the second layer's conduction edge less the first's, and that for holes is the first's valence edge less the second's. Of the four methods, the last is the result, and the only one that the check against measurements speaks of. The substrate only sets the lattice in the plane. Strain is positive under tension, against a lattice that in an alloy is interpolated linearly between calculated ones.", "barriers_from_the_first_layer_into_the_second_eV": {"r²SCAN": {"electrons": -0.632, "holes": -0.035}, "HSE06": {"electrons": -0.707, "holes": -0.032}, "dielectric-dependent hybrid": {"electrons": -0.768, "holes": -0.199}, "that hybrid with spin–orbit coupling": {"electrons": -0.661, "holes": -0.205}}, "calculated_alignment": "straddling (type I)", "layers": [{"material": "KTaO₃", "is_an_ordered_model_of_an_alloy": false, "strains_along_the_cell_vectors_in_the_plane_percent": [0.16, 0.16], "principal_strains_in_the_plane_percent": [0.16, 0.16], "strain_along_the_growth_percent": -0.05, "mean_bonds_A": {"Ta–O": 1.997}, "mean_B_O_B_angles_degrees": {"in the plane": 180.0, "across the plane": 180.0}, "electronic_permittivity_r2scan": 4.91, "share_of_exact_exchange": 0.203, "orbitals_of_the_edges_r2scan": {"valence": {"O 2p": 1.0}, "conduction": {"Ta 5d": 1.0}}, "gap_eV": {"r²SCAN": 2.615, "HSE06": 3.567, "dielectric-dependent hybrid": 3.901, "that hybrid with spin–orbit coupling": 3.755}, "structure_before_relaxing_A": {"symbols": ["O", "O", "O", "O", "O", "O", "O", "O", "O", "O", "O", "O", "Ta", "Ta", "Ta", "Ta", "K", "K", "K", "K"], "cell": [[5.652, 0.0, 0.0], [0.0, 5.652, 0.0], [0.0, 0.0, 7.972373]], "positions": [[1.2717, 1.5543, -0.19932], [4.0977, 1.2717, 0.19932], [1.5543, 4.3803, -0.19932], [4.3803, 4.0977, 0.19932], [0.282586, 0.0, 1.993093], [2.543414, 2.826, 1.993093], [1.2717, 1.5543, 4.185506], [4.0977, 1.2717, 3.786867], [1.5543, 4.3803, 4.185506], [4.3803, 4.0977, 3.786867], [-0.282586, 0.0, 5.97928], [3.108586, 2.826, 5.97928], [0.0, 0.0, 0.0], [2.826, 2.826, 0.0], [0.0, 0.0, 3.986187], [2.826, 2.826, 3.986187], [2.826, 0.0, 1.993093], [0.0, 2.826, 1.993093], [2.826, 0.0, 5.97928], [0.0, 2.826, 5.97928]]}, "structure_after_relaxing_A": {"symbols": ["O", "O", "O", "O", "O", "O", "O", "O", "O", "O", "O", "O", "Ta", "Ta", "Ta", "Ta", "K", "K", "K", "K"], "cell": [[5.652, 0.0, 0.0], [0.0, 5.652, 0.0], [0.0, 0.0, 7.975769]], "positions": [[1.413001, 1.413006, 7.975738], [4.239001, 1.412994, 3.1e-05], [1.412999, 4.239006, 7.975738], [4.238999, 4.238994, 3.1e-05], [3.1e-05, -2.7e-05, 1.993942], [2.825969, 2.825973, 1.993942], [1.413001, 1.413006, 3.987915], [4.239001, 1.412994, 3.987854], [1.412999, 4.239006, 3.987915], [4.238999, 4.238994, 3.987854], [5.651969, 2.7e-05, 5.981826], [2.826031, 2.826027, 5.981826], [0.0, -0.0, 0.0], [2.826, 2.826, 0.0], [0.0, -0.0, 3.987884], [2.826, 2.826, 3.987884], [2.826033, -1.8e-05, 1.993942], [-3.3e-05, 2.825982, 1.993942], [2.825967, 1.8e-05, 5.981826], [3.3e-05, 2.826018, 5.981826]]}}, {"material": "KNbO₃", "is_an_ordered_model_of_an_alloy": false, "strains_along_the_cell_vectors_in_the_plane_percent": [0.0, 0.0], "principal_strains_in_the_plane_percent": [0.0, 0.0], "strain_along_the_growth_percent": 0.0, "mean_bonds_A": {"Nb–O": 1.998}, "mean_B_O_B_angles_degrees": {"in the plane": 180.0, "across the plane": 180.0}, "electronic_permittivity_r2scan": 5.73, "share_of_exact_exchange": 0.174, "orbitals_of_the_edges_r2scan": {"valence": {"O 2p": 1.0}, "conduction": {"Nb 4d": 1.0}}, "gap_eV": {"r²SCAN": 1.947, "HSE06": 2.828, "dielectric-dependent hybrid": 2.934, "that hybrid with spin–orbit coupling": 2.889}, "structure_before_relaxing_A": {"symbols": ["O", "O", "O", "O", "O", "O", "O", "O", "O", "O", "O", "O", "Nb", "Nb", "Nb", "Nb", "K", "K", "K", "K"], "cell": [[5.652, 0.0, 0.0], [0.0, 5.652, 0.0], [0.0, 0.0, 7.992]], "positions": [[1.2717, 1.5543, -0.199828], [4.0977, 1.2717, 0.199828], [1.5543, 4.3803, -0.199828], [4.3803, 4.0977, 0.199828], [0.28256, 0.0, 1.998], [2.54344, 2.826, 1.998], [1.2717, 1.5543, 4.195828], [4.0977, 1.2717, 3.796172], [1.5543, 4.3803, 4.195828], [4.3803, 4.0977, 3.796172], [-0.28256, 0.0, 5.994], [3.10856, 2.826, 5.994], [0.0, 0.0, 0.0], [2.826, 2.826, 0.0], [0.0, 0.0, 3.996], [2.826, 2.826, 3.996], [2.826, 0.0, 1.998], [0.0, 2.826, 1.998], [2.826, 0.0, 5.994], [0.0, 2.826, 5.994]]}, "structure_after_relaxing_A": {"symbols": ["O", "O", "O", "O", "O", "O", "O", "O", "O", "O", "O", "O", "Nb", "Nb", "Nb", "Nb", "K", "K", "K", "K"], "cell": [[5.652, 0.0, 0.0], [0.0, 5.652, 0.0], [0.0, 0.0, 7.992261]], "positions": [[1.413109, 1.412932, 7.992041], [4.239109, 1.413068, 0.00022], [1.412891, 4.238932, 7.992041], [4.238891, 4.239068, 0.00022], [-0.000508, -0.000347, 1.998065], [2.826508, 2.825653, 1.998065], [1.413109, 1.412932, 3.99635], [4.239109, 1.413068, 3.99591], [1.412891, 4.238932, 3.99635], [4.238891, 4.239068, 3.99591], [5.652508, 0.000347, 5.994196], [2.825492, 2.826347, 5.994196], [0.0, -0.0, 0.0], [2.826, 2.826, 0.0], [0.0, -0.0, 3.99613], [2.826, 2.826, 3.99613], [2.825328, -0.000307, 1.998065], [0.000672, 2.825693, 1.998065], [2.826672, 0.000307, 5.994196], [-0.000672, 2.826307, 5.994196]]}}], "superlattice": {"thicknesses_A": {"KNbO₃": 22.0, "KTaO₃": 25.9}, "atoms_held": [1, 3, 6, 8, 11, 14, 17, 20, 23, 26, 29, 31, 34, 36, 39, 42, 45, 48, 51, 53, 56, 59, 63, 66, 70, 73, 76, 79, 82, 85, 89, 92, 95, 98, 102, 105, 108, 111, 115, 118], "structure_before_relaxing_A": {"symbols": ["O", "O", "O", "O", "O", "O", "O", "O", "O", "O", "O", "O", "O", "O", "O", "O", "O", "O", "O", "O", "O", "O", "O", "O", "O", "O", "O", "O", "O", "O", "O", "O", "O", "Nb", "Nb", "Nb", "Nb", "Nb", "Nb", "Nb", "Nb", "Nb", "Nb", "Nb", "K", "K", "K", "K", "K", "K", "K", "K", "K", "K", "K", "O", "O", "O", "O", "O", "O", "O", "O", "O", "O", "O", "O", "O", "O", "O", "O", "O", "O", "O", "O", "O", "O", "O", "O", "O", "O", "O", "O", "O", "O", "O", "O", "O", "O", "O", "O", "O", "O", "O", "Ta", "Ta", "Ta", "Ta", "Ta", "Ta", "Ta", "Ta", "Ta", "Ta", "Ta", "Ta", "Ta", "K", "K", "K", "K", "K", "K", "K", "K", "K", "K", "K", "K", "K"], "cell": [[5.652, 0.0, 0.0], [0.0, 5.652, 0.0], [0.0, 0.0, 47.899967]], "positions": [[1.413109, 1.412932, 47.899747], [1.413109, 1.412932, 7.992041], [1.413109, 1.412932, 15.984302], [4.239109, 1.413068, 7.992481], [4.239109, 1.413068, 15.984742], [1.412891, 4.238932, 47.899747], [1.412891, 4.238932, 7.992041], [1.412891, 4.238932, 15.984302], [4.238891, 4.239068, 7.992481], [4.238891, 4.239068, 15.984742], [5.651492, 5.651653, 1.998065], [5.651492, 5.651653, 9.990326], [5.651492, 5.651653, 17.982587], [2.826508, 2.825653, 1.998065], [2.826508, 2.825653, 9.990326], [2.826508, 2.825653, 17.982587], [1.413109, 1.412932, 3.99635], [1.413109, 1.412932, 11.988611], [1.413109, 1.412932, 19.980872], [4.239109, 1.413068, 3.99591], [4.239109, 1.413068, 11.988171], [4.239109, 1.413068, 19.980432], [1.412891, 4.238932, 3.99635], [1.412891, 4.238932, 11.988611], [1.412891, 4.238932, 19.980872], [4.238891, 4.239068, 3.99591], [4.238891, 4.239068, 11.988171], [4.238891, 4.239068, 19.980432], [0.000508, 0.000347, 5.994196], [0.000508, 0.000347, 13.986457], [2.825492, 2.826347, 5.994196], [2.825492, 2.826347, 13.986457], [2.825492, 2.826347, 21.978718], [-0.0, -0.0, 0.0], [-0.0, -0.0, 7.992261], [-0.0, -0.0, 15.984522], [2.826, 2.826, 7.992261], [2.826, 2.826, 15.984522], [-0.0, -0.0, 3.99613], [-0.0, -0.0, 11.988391], [-0.0, -0.0, 19.980652], [2.826, 2.826, 3.99613], [2.826, 2.826, 11.988391], [2.826, 2.826, 19.980652], [2.825328, 5.651693, 1.998065], [2.825328, 5.651693, 9.990326], [2.825328, 5.651693, 17.982587], [0.000672, 2.825693, 1.998065], [0.000672, 2.825693, 9.990326], [0.000672, 2.825693, 17.982587], [2.826672, 0.000307, 5.994196], [2.826672, 0.000307, 13.986457], [5.651328, 2.826307, 5.994196], [5.651328, 2.826307, 13.986457], [5.651328, 2.826307, 21.978718], [1.413001, 1.413006, 23.972629], [1.413001, 1.413006, 31.948398], [1.413001, 1.413006, 39.924167], [4.239001, 1.412994, 23.972691], [4.239001, 1.412994, 31.94846], [4.239001, 1.412994, 39.924229], [4.239001, 1.412994, 3.1e-05], [1.412999, 4.239006, 23.972629], [1.412999, 4.239006, 31.948398], [1.412999, 4.239006, 39.924167], [4.238999, 4.238994, 23.972691], [4.238999, 4.238994, 31.94846], [4.238999, 4.238994, 39.924229], [4.238999, 4.238994, 3.1e-05], [3.1e-05, 5.651973, 25.966602], [3.1e-05, 5.651973, 33.942371], [3.1e-05, 5.651973, 41.91814], [2.825969, 2.825973, 25.966602], [2.825969, 2.825973, 33.942371], [2.825969, 2.825973, 41.91814], [1.413001, 1.413006, 27.960575], [1.413001, 1.413006, 35.936344], [1.413001, 1.413006, 43.912113], [4.239001, 1.412994, 27.960514], [4.239001, 1.412994, 35.936283], [4.239001, 1.412994, 43.912052], [1.412999, 4.239006, 27.960575], [1.412999, 4.239006, 35.936344], [1.412999, 4.239006, 43.912113], [4.238999, 4.238994, 27.960514], [4.238999, 4.238994, 35.936283], [4.238999, 4.238994, 43.912052], [5.651969, 2.7e-05, 21.978717], [5.651969, 2.7e-05, 29.954486], [5.651969, 2.7e-05, 37.930255], [5.651969, 2.7e-05, 45.906024], [2.826031, 2.826027, 29.954486], [2.826031, 2.826027, 37.930255], [2.826031, 2.826027, 45.906024], [-0.0, -0.0, 23.97266], [-0.0, -0.0, 31.948429], [-0.0, -0.0, 39.924198], [2.826, 2.826, 23.97266], [2.826, 2.826, 31.948429], [2.826, 2.826, 39.924198], [2.826, 2.826, 0.0], [-0.0, -0.0, 27.960544], [-0.0, -0.0, 35.936313], [-0.0, -0.0, 43.912082], [2.826, 2.826, 27.960544], [2.826, 2.826, 35.936313], [2.826, 2.826, 43.912082], [2.826033, 5.651982, 25.966602], [2.826033, 5.651982, 33.942371], [2.826033, 5.651982, 41.91814], [5.651967, 2.825982, 25.966602], [5.651967, 2.825982, 33.942371], [5.651967, 2.825982, 41.91814], [2.825967, 1.8e-05, 21.978717], [2.825967, 1.8e-05, 29.954486], [2.825967, 1.8e-05, 37.930255], [2.825967, 1.8e-05, 45.906024], [3.3e-05, 2.826018, 29.954486], [3.3e-05, 2.826018, 37.930255], [3.3e-05, 2.826018, 45.906024]]}, "structure_after_relaxing_A": {"symbols": ["O", "O", "O", "O", "O", "O", "O", "O", "O", "O", "O", "O", "O", "O", "O", "O", "O", "O", "O", "O", "O", "O", "O", "O", "O", "O", "O", "O", "O", "O", "O", "O", "O", "Nb", "Nb", "Nb", "Nb", "Nb", "Nb", "Nb", "Nb", "Nb", "Nb", "Nb", "K", "K", "K", "K", "K", "K", "K", "K", "K", "K", "K", "O", "O", "O", "O", "O", "O", "O", "O", "O", "O", "O", "O", "O", "O", "O", "O", "O", "O", "O", "O", "O", "O", "O", "O", "O", "O", "O", "O", "O", "O", "O", "O", "O", "O", "O", "O", "O", "O", "O", "Ta", "Ta", "Ta", "Ta", "Ta", "Ta", "Ta", "Ta", "Ta", "Ta", "Ta", "Ta", "Ta", "K", "K", "K", "K", "K", "K", "K", "K", "K", "K", "K", "K", "K"], "cell": [[5.652, 0.0, 0.0], [0.0, 5.652, 0.0], [0.0, 0.0, 47.899967]], "positions": [[1.414281, 1.414051, 47.902033], [1.413109, 1.412932, 7.992041], [1.413126, 1.412921, 15.984459], [4.239109, 1.413068, 7.992481], [4.23912, 1.413075, 15.983874], [1.414063, 4.237813, 47.902033], [1.412891, 4.238932, 7.992041], [1.412908, 4.238943, 15.984459], [4.238891, 4.239068, 7.992481], [4.238902, 4.239061, 15.983874], [5.652281, 5.651653, 1.998518], [5.651492, 5.651653, 9.990326], [5.652035, 5.651653, 17.982974], [2.825794, 2.825653, 1.995841], [2.826508, 2.825653, 9.990326], [2.825821, 2.825653, 17.982977], [1.413123, 1.412971, 3.997267], [1.413109, 1.412932, 11.988611], [1.41309, 1.4129, 19.978975], [4.239025, 1.413122, 3.99748], [4.239109, 1.413068, 11.988171], [4.239083, 1.413094, 19.979265], [1.412905, 4.238893, 3.997267], [1.412891, 4.238932, 11.988611], [1.412872, 4.238964, 19.978975], [4.238807, 4.239014, 3.99748], [4.238891, 4.239068, 11.988171], [4.238865, 4.239042, 19.979265], [-0.000403, 0.000347, 5.994605], [0.000508, 0.000347, 13.986457], [2.826272, 2.826347, 5.993417], [2.825492, 2.826347, 13.986457], [2.826198, 2.826347, 21.979775], [-2.6e-05, 0.0, 0.001098], [0.0, 0.0, 7.992261], [3.8e-05, 0.0, 15.984501], [2.826, 2.826, 7.992261], [2.825973, 2.826, 15.984503], [-4.6e-05, 0.0, 3.99649], [0.0, 0.0, 11.988391], [-8.1e-05, 0.0, 19.980933], [2.825958, 2.826, 3.99483], [2.826, 2.826, 11.988391], [2.825997, 2.826, 19.980935], [2.82601, 5.651693, 2.001941], [2.825328, 5.651693, 9.990326], [2.825985, 5.651693, 17.981613], [5.9e-05, 2.825693, 2.001972], [0.000672, 2.825693, 9.990326], [-1.7e-05, 2.825693, 17.981604], [2.826005, 0.000307, 5.99471], [2.826672, 0.000307, 13.986457], [5.651935, 2.826307, 5.994707], [5.651328, 2.826307, 13.986457], [5.651959, 2.826307, 21.972358], [1.412995, 1.412992, 23.971524], [1.413001, 1.413006, 31.948398], [1.413089, 1.413053, 39.924486], [4.238999, 1.413007, 23.97156], [4.239001, 1.412994, 31.94846], [4.239001, 1.413037, 39.924471], [4.237943, 1.414119, 0.001992], [1.412993, 4.23902, 23.971524], [1.412999, 4.239006, 31.948398], [1.413087, 4.238959, 39.924486], [4.238997, 4.238981, 23.97156], [4.238999, 4.238994, 31.94846], [4.238999, 4.238951, 39.924471], [4.237941, 4.237869, 0.001992], [9.7e-05, 5.651973, 25.967093], [3.1e-05, 5.651973, 33.942371], [8.3e-05, 5.651973, 41.917145], [2.825957, 2.825973, 25.9671], [2.825969, 2.825973, 33.942371], [2.826118, 2.825973, 41.918638], [1.413068, 1.413005, 27.960396], [1.413001, 1.413006, 35.936344], [1.41314, 1.413049, 43.913184], [4.239066, 1.413, 27.960309], [4.239001, 1.412994, 35.936283], [4.239069, 1.413024, 43.913139], [1.413066, 4.239007, 27.960396], [1.412999, 4.239006, 35.936344], [1.413138, 4.238963, 43.913184], [4.239064, 4.238988, 27.960309], [4.238999, 4.238994, 35.936283], [4.239067, 4.238964, 43.913139], [5.651959, 2.7e-05, 21.97978], [5.651945, 2.7e-05, 29.954672], [5.651969, 2.7e-05, 37.930255], [5.652037, 2.7e-05, 45.903931], [2.826054, 2.826027, 29.954669], [2.826031, 2.826027, 37.930255], [2.826097, 2.826027, 45.906635], [2.9e-05, 0.0, 23.973049], [0.0, 0.0, 31.948429], [4.3e-05, 0.0, 39.923735], [2.825954, 2.826, 23.973055], [2.826, 2.826, 31.948429], [2.826044, 2.826, 39.924252], [2.826124, 2.826, 0.000926], [6.2e-05, 0.0, 27.96069], [0.0, 0.0, 35.936313], [0.000112, 0.0, 43.910614], [2.826062, 2.826, 27.960697], [2.826, 2.826, 35.936313], [2.826112, 2.826, 43.91258], [2.826061, 5.651982, 25.965813], [2.826033, 5.651982, 33.942371], [2.826096, 5.651982, 41.918666], [5.652013, 2.825982, 25.965795], [5.651967, 2.825982, 33.942371], [5.652075, 2.825982, 41.918653], [2.825912, 1.8e-05, 21.972375], [2.825999, 1.8e-05, 29.954353], [2.825967, 1.8e-05, 37.930255], [2.826012, 1.8e-05, 45.91007], [2.2e-05, 2.826018, 29.954349], [3.3e-05, 2.826018, 37.930255], [0.000105, 2.826018, 45.910047]]}}, "run_times": ["r²SCAN relaxation of a strained layer in the DFT code, 4 runs (20 atoms): 16 to 53 s each on 16 vCPUs (AMD EPYC, Intel Xeon).", "r²SCAN bands and permittivity of a strained layer in the DFT code, 2 runs (20 atoms): 48 to 78 s each on 16 vCPUs (AMD EPYC, Intel Xeon).", "r²SCAN, HSE06, dielectric-dependent hybrid and spin–orbit levels of a strained layer in the DFT code, 2 runs (20 atoms): 62 to 92 s each on 16 vCPUs (AMD EPYC).", "r²SCAN relaxation of the superlattice (120 atoms): 123 s on 16 vCPUs (AMD EPYC)."]}